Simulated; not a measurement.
{"formula": "Pd2ZrSn", "space_group": "P6_3/mmc", "property": "Mössbauer parameters", "of": {"nucleus": "119Sn"}, "method": {"name": "r²SCAN", "program": "dft", "known_error": "In our tests its isomer shifts missed 27 measured ones by 0.12 mm/s on average, and its splittings were typically a quarter off, and too large for tin(II)."}, "notes": ["The parameters are for atoms at rest. Velocities are for the γ ray of 23.87 keV. The splitting has the sign of eQVzz, for the excited level's tabulated quadrupole moment Q of −132 mb (Stone, IAEA, INDC(NDS)-0833, 2021).", "The isomer shift is against CaSnO₃ or SnO₂, from the density at the nucleus by a straight line that is fitted to the measured shifts of 27 sites. How well it ranks similar crystals hasn't been tested.", "Spin–orbit coupling is left out, which can move the gradients at and beside Sn. In our tests it moved some heavy elements' by next to nothing, and Bi's in Bi₂Se₃ by over half."], "caution": "The crystal's structure or ground state is in some doubt; see the notes after the results.", "structure": {"cell": {"a": 4.48, "c": 8.543}, "sites": [["Pd", "4f", "1/3", "2/3", 0.589], ["Zr", "2c", "1/3", "2/3", 0.25], ["Sn", "2a", 0, 0, 0]], "relaxed_in": "r²SCAN", "starting_structure": "a calculated one from the Alexandria database"}, "values": {"sites": {"Sn": {"isomer_shift_mm_per_s": 1.5, "quadrupole_splitting_mm_per_s": -1.51, "Vzz_1e21_V_per_m2": 18.2, "asymmetry": 0, "Vzz_axis": "along c"}}}, "ground_state": {"method": "r²SCAN", "program": "dft", "energy_above_hull_meV_per_atom": 73, "magnetic_order": "none"}, "notes_on_the_results": {"notes": ["By Löwdin's projections, Sn's valence shell holds 1.35 s and 3.06 p electrons, of which the p orbital along the axis of Vzz holds 0.92 electrons, and the two across it 1.07 each on average. These counts move charge from anions to cations, so they compare only between sites with like neighbours, and to about 0.03 electron. In our tests an imbalance of under 0.2 electron followed the gradient poorly. In a few test crystals an s electron was worth about +3.6 mm/s of shift, and a p electron −0.4.", "The remaining notes are on the crystal's structure and ground state.", "Another structure of this formula, one from the Materials Project in space group Fm-3m, lies 25 meV per atom below the crystal."]}, "run_times": {"this_property": ["r²SCAN single point with electric field gradients (8 atoms, 3,240 k-points): 22 s on 16 vCPUs (Intel Xeon).", "r²SCAN single point with electric field gradients (8 atoms, 1,568 k-points): 42 s on 4 vCPUs (Intel Xeon).", "r²SCAN single point (8 atoms, 726 k-points): 30 s on 4 vCPUs (Intel Xeon).", "Together these used 11 vCPU-minutes."]}}